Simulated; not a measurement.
{"formula": "Cu2MgSiSe2S2", "space_group": "Fmm2", "property": "point defect", "of": {"defect": "Se vacancy"}, "method": {"name": "r²SCAN supercell at one k-point, searched from several starting structures in PBEsol, corrected for its size, and set against HSE06's band edges", "program": "VASP 6.6.1, with our DFT code for the band edges and the permittivity, and pydefect 0.10.1 for the correction", "known_error": "Seven anion vacancies' levels were 0.6 eV from measured ones on average; formation energies were 0.5 eV off for Schottky and Frenkel pairs, nearly all in halides, and a like calculation of neutral oxygen vacancies was 0.8 eV off."}, "notes": ["Charges from +2 to 0 were calculated, in a supercell of 48 atoms whose images lie 10.2 Å apart. There, at one mean-value k-point, away from Γ, VASP relaxed seven defect structures with PBEsol, and then, with r²SCAN, the best at each charge that the defect held. A relaxation stops, often at its first step in the second functional, once it is predicted to gain under 4 meV more in the first or 8 meV in the second, and that gain is counted. One that runs out of steps may have up to 50 meV left. The size correction (after Kumagai and Oba) uses a static permittivity of 8.5 to 8.9 by axis.", "The remaining notes are on the crystal's structure and ground state.", "r²SCAN puts Cu's and Ag's filled d levels too high, so such a compound's gap is typically 0.6 to 1.1 eV too narrow, and can close."], "caution": "Some of these results are doubtful; see the notes after them.", "values": {"host_band_gap_eV": 2.41, "stable_charges": null, "transition_levels": [{"charges": "+2/0", "above_valence_band_eV": 0.38, "below_conduction_band_eV": 2.03}], "formation_energy_with_fermi_level_at_valence_band_top_eV": {"+2": 1.5, "+1": 2.21, "0": 2.25}, "formation_energy_with_fermi_level_in_mid_gap_eV": 2.25, "growth_for_these_energies": {"favours_the_defect": "most", "chemical_potentials_from_elements_at_0_K_eV": {"Se": -0.62}, "in_equilibrium_with": ["the phases into which the crystal would decompose, in its place", "elemental Cu", "solid Cu₃SiSe₄ from OQMD", "solid Cu₄Si from our own calculations"]}, "opposite_growth": {"chemical_potentials_from_elements_at_0_K_eV": {"Se": -0.5}, "in_equilibrium_with": ["the phases into which the crystal would decompose, in its place", "elemental Cu", "solid Cu₃SiSe₄ from OQMD", "solid Mg₂SiS₄ from the Materials Project", "solid MgS from the Materials Project", "solid Cu₃SiS₄ from Alexandria"], "adds_to_formation_energy_eV": 0.12}, "capture_of_a_carrier": {"charge_before": 2, "captures": "electron", "zero_phonon_line_eV": 1.69, "relaxation_energy_eV": 0.32, "mean_phonon_energy_meV": 32, "huang_rhys_factor": 10.2, "classical_barrier_to_nonradiative_capture_eV": 1.45, "emission_peak_if_radiative_eV": 1.37, "emission_width_at_300_K_eV": 0.32}}, "structure": {"cell": {"a": 7.811, "b": 7.832, "c": 10.548}, "sites": [["Cu", "8b", 0.25, 0.25, 0], ["Mg", "4a", 0, 0, 0.2234], ["Si", "4a", 0, 0, 0.7328], ["Se", "8c", 0, 0.2318, 0.864], ["S", "8d", 0.2214, 0, 0.6101]], "relaxed_in": "r²SCAN", "starting_structure": "a calculated one from the Open Quantum Materials Database"}, "ground_state": {"method": "r²SCAN", "program": "our DFT code", "energy_above_hull_meV_per_atom": 25, "magnetic_order": "none"}, "notes_on_the_results": {"notes": ["Aligned by the mean electrostatic potential, HSE06's valence-band top lies 0.67 eV below r²SCAN's, and its conduction-band bottom 0.07 eV above r²SCAN's, whose gap is 1.67 eV with the supercell's settings. Unless it is said below, a deep level stays put while those edges move, so its depth changes by that edge's shift.", "The level (+2/0) takes more than one electron at once (negative U), and there the charge +1 lies 0.34 eV higher.", "At a charge of +2, one Si atom nearby moves 1.0 Å away from the site, and then has 2 S at 2.10 Å and 1 Se at 2.25 Å. At a charge of 0, its nearest Si (at first 2.28 Å away) moves about 0.3 Å inwards, its 2 nearest Cu (at first 2.43 Å away) move about 0.45 Å outwards, and its nearest Mg (at first 2.57 Å away) moves about 0.5 Å inwards.", "These energies put the crystal 25 meV per atom above its competing phases of other formulas, which is within the functional's error, so it is taken as level with them, which narrows the chemical potentials' range or fixes them.", "At a charge of +2 the defect can capture an electron from the conduction-band bottom, which frees 1.69 eV. The atoms then move, by 2.4 amu^½ Å in mass-weighted distance, and give 0.32 eV to phonons, so the emission peaks at 1.37 eV. Of that relaxation, 0.07 eV is the correction for the cell's size, mostly for the ions' polarisation beyond it. The motion and its forces are only those within the cell. By the forces that set off that motion, the phonons' mean energy is 32 meV, and so the Huang–Rhys factor is 10. That makes the band 0.24 eV wide at half its height in the cold, and 0.32 eV at 300 K. The two states' parabolas cross 1.5 eV up, which is the classical barrier to capture without light. Any error in HSE06's gap passes into these energies. This capture is at the level (+2/+1), 0.72 eV above the valence-band top and 1.69 eV below the conduction-band bottom. That isn't among the levels above, since the state at a charge of +1 misses being stable by 0.34 eV where it comes nearest. In that state, with one unpaired electron and 59% of the atoms' spin on one Si, two Cu and one Se, one Si atom nearby moves 1.2 Å away from the site, and then has 2 S at 2.16 Å, 1 Se at 2.32 Å and 2 Cu at 2.55 to 2.58 Å. Stiff modes rule the phonons' mean energy, so the Huang–Rhys factor is a lower bound. In our tests in GaN, this method's emission peaks were 0.15 to 0.9 eV too low.", "No run was made at a negative charge, since the search stops where PBEsol shows no level of the defect's own for more electrons, so such a state isn't ruled out.", "A separate search, for the crystal's doping limits, found this defect lower, with a formation energy at the valence-band top of 4.45 eV at a charge of −1 and 6.43 eV at −2. So which charges are stable isn't settled, nor is any level or energy that this undercuts. With the Fermi level at the conduction-band bottom, S on Se's site and a distant vacancy of S together cost 0.8 eV less, so there this vacancy may turn into such a pair.", "These numbers aren't settled, and are only for information. The charges that came out stable are +2 and 0.", "The level (+2/0) lies inside r²SCAN's own valence band, and would leave the gap if it moved with that edge to HSE06's. Only the nearest neighbours are listed, so longer bonds may be left out. HSE06 often makes so wide a gap too narrow, by a few tenths of an eV or, in the widest, by over 2 eV, so levels may lie further from one edge or both than is given, and one just inside the true gap may be missed. The edges' error also passes into the formation energies of charged states, and of those with a shallow or localised carrier."]}, "run_times": {"this_property": ["Our DFT code, r²SCAN single point (8 atoms, 4×4×4 k-mesh): 8 s on 4 vCPUs (AMD EPYC).", "Our DFT code, HSE06 single point with band energies (8 atoms, 4×4×4 k-mesh, bands at 3 k-points): 46 s on 16 vCPUs (AMD EPYC).", "Our DFT code, r²SCAN single point with band energies (8 atoms, 128 k-points, bands at 4 k-points): 9 s on 4 vCPUs (AMD EPYC).", "Our DFT code, r²SCAN DFPT Γ-point phonons, permittivity and Born charges with their ground state (8 atoms, 96 k-points, further k-points of its own for the field's response): 42 s on 16 vCPUs (AMD EPYC).", "pydefect, finite-size charge corrections, 8 runs: 2 to 3 s each on 4 vCPUs (AMD EPYC), summing to 22 s.", "Its runs, timed or not, include those on the perfect crystal, and any on an element, but not those behind its hull of competing phases."]}}